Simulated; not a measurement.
{"subject": "Segregation of Ag to the coherent interface of Ir(111) with Ru(0001)", "series": ["Guests at the coherent interface of Ir(111) with Ru(0001), in which the guest changes", "Ag at the interfaces of Ir (fcc), in which the other material or the faces that meet changes"], "method": "Plane-wave PAW r²SCAN in our DFT code, at a cutoff of 570 eV, with no spin–orbit coupling, zero-point energy or entropy. The periodic cell has 120 sites and one guest for every 0.77 nm² of the interface, 9.4 Å from its images. Its size is fixed, and its second interface, whose atoms are held, is 13.3 Å away across the Ir. The learned potential PET-MAD proposed forms at the interface from 16 starts. r²SCAN relaxed 2 of those forms, mostly the likeliest to be lowest. The perfect crystal, in a cell of 108 sites, was searched likewise. The starts had the guest both on sites and in holes, and an atom that it replaces goes to the perfect crystal. A guest beside a vacancy wasn't tried, and a large one may lie lower there. Nor was it tried on the sites of the Ru or inside that, where it may lie lower. Relaxations ran to 0.015 eV/Å, looser than the program's default, on 6 k-points with a Gaussian smearing of 0.25 eV. Each energy is a single point on 36 k-points, at a smearing of 0.15 eV, with a search for lower electronic states, extrapolated to no smearing. In those the program solves a few k-points and interpolates to the rest, which isn't its default, and the search's trials take a coarser mesh. The other cells' meshes are about as dense. The other methods are such single points on r²SCAN's lowest structures, scaled to their own volume of Ir: PBEsol (360 eV, lengths × 0.9959) and RPBE (360 eV, lengths × 1.011). Neighbours are an element's atoms up to 1.25 times as far as its nearest. A segregation energy is a form's energy less that of the guest's lowest form in the perfect crystal, so a negative one means that the interface binds it. Whether the guest would dissolve or precipitate isn't tested.", "known_errors": "In our tests on 6 cases at interfaces, twice the area moved the lowest segregation energy by 0.04 eV on average (8% of the mean size, and at most 0.11 eV), and the change in the work of separation by 0.07 eV on average (8% of the mean size, and at most 0.18 eV). Harder searches on other potentials found a form over 0.05 eV lower, in the bulk or at the interface, in none of 20 random cases, and on the faces in 4 of 20. None of those tests had a compound wire or SiO2. ", "lab_check": "Too few measurements could be compared to pass or fail our segregation energies at interfaces. Against the only one, a loosely measured enthalpy at Al's interface with Al₂O₃, r²SCAN bound the guest too weakly, by 57% of the measured size.", "clean_interface": {"method": "r²SCAN", "surface_cells_of_wire_and_partner": [1, 1], "angle_between_their_shortest_lattice_vectors_deg": 0.0, "wire_strain_percent": 0, "partner_principal_strains_percent": [0.5, 0.5], "wire_thickness_A": 13.3, "partner_thickness_A": 8.5, "wire_atoms_in_a_full_layer": 12, "wire_atoms_added_at_the_interface": 0, "wires_outer_layers": [{"atoms": 12, "spacing_from_the_partners_first_layer_A": 2.17}], "pairs_across_the_interface": {"Ir-Ru": {"shortest_A": 2.68, "within_3.44_A": {"pairs_per_nm2": 46.9, "mean_A": 2.68}}}, "work_of_separation_J_m2": 5.48, "work_of_parting_one_layer_within_the_wire_J_m2": 4.76, "found_by": "learned potentials' searches over translations and the number of the wire's atoms, with the lowest forms relaxed in r²SCAN. The orientation and termination were chosen, and the interface was kept sharp."}, "in_the_perfect_crystal": [{"form": "in place of Ir", "r²SCAN": {"site_without_the_guest": {"neighbours": "12 Ir at a mean 2.72 Å", "Voronoi_volume_A3": 14.2}, "guest_to_neighbours_A": {"Ir": [2.76, 2.76, 2.76, 2.76, 2.76, 2.76, 2.76, 2.76, 2.76, 2.76, 2.76, 2.76]}, "guest_Voronoi_volume_A3": 14.9, "largest_move_of_the_host_A": 0.04, "guest_Bader_charge_e": 0.2}}], "at_the_interface": [{"form": "in place of Ir, 3.3 Å from the plane", "such_places_per_nm2": 15.62, "r²SCAN": {"site_without_the_guest": {"neighbours": "12 Ir at a mean 2.72 Å", "Voronoi_volume_A3": 14.3}, "guest_to_neighbours_A": {"Ir": [2.75, 2.75, 2.76, 2.76, 2.76, 2.76, 2.77, 2.77, 2.77, 2.77, 2.77, 2.77]}, "guest_Voronoi_volume_A3": 14.9, "largest_move_of_the_host_A": 0.05, "guest_Bader_charge_e": 0.2, "segregation_energy_eV": -0.11}}, {"form": "in place of Ir, 1.1 Å from the plane", "such_places_per_nm2": 15.62, "r²SCAN": {"site_without_the_guest": {"neighbours": "3 Ru at a mean 2.68 Å and 9 Ir at a mean 2.73 Å", "Voronoi_volume_A3": 14.1}, "guest_to_neighbours_A": {"Ru": [2.74, 2.74, 2.74], "Ir": [2.76, 2.76, 2.76, 2.76, 2.76, 2.76, 2.76, 2.76, 2.76]}, "guest_Voronoi_volume_A3": 14.8, "largest_move_of_the_host_A": 0.05, "guest_Bader_charge_e": 0.13, "segregation_energy_eV": 0.18}}], "lowest_form": {"segregation_energy_eV": {"r²SCAN": -0.11, "PBEsol": -0.1, "RPBE": -0.1}, "agreement": "The methods agree on the sign. In r²SCAN, PBEsol and RPBE the interface binds the guest. They span 0.01 eV, or 9% of the largest.", "second_code": "On the same structures and the relaxations' k-points, VASP's r²SCAN differs from our DFT code's by +0.000 eV, or 0.0% of the value."}, "cohesion": {"method": "The cell is parted between its two materials by 13 Å of vacuum, with a dipole correction, and relaxed. The change in the work of separation is the guest's energy on the faces less that in its lowest form at the interface (Rice and Wang's measure), so a positive one strengthens it and a negative one embrittles it. This is ideal brittle parting, with no plasticity, and it matters only as far as the guest gathers there. r²SCAN relaxed 6 of the potential's forms on the faces. The two materials stay joined at the cell's second interface.", "lab_check": "This sort missed its lab check, of the sign of a guest's effect on adhesion. With the guest in the lowest form that counted on either face, r²SCAN (in some cases r²SCAN+rVV10) had the right sign in 12 of 13 cases where it lowers a measured adhesion, and in 6 of 11 where it raises one (3 of 11 before we found values on oxides' faces unsound, and stopped counting them). With the guest kept on the wire's face those were 9 of 13 and 9 of 11. Most of the measurements are loose, and a bare face can be far more reactive than a real one.", "doubts": ["Some of these results are doubtful; see the notes after them."], "with_the_guest_on_the_face_of_the_wire": {"form": "added, 2.2 Å beyond the outermost plane of the face of Ir", "r²SCAN": {"guest_to_neighbours_A": {"Ir": [2.73, 2.73, 2.73]}, "largest_move_of_the_host_A": 0.04, "guest_Bader_charge_e": 0.24, "change_in_work_function_eV": -0.94, "segregation_energy_eV": -1.44}, "change_in_work_of_separation_eV_per_guest": {"r²SCAN": -1.33, "PBEsol": -1.23, "RPBE": -1.54}, "at_this_coverage": {"r²SCAN": {"J_m2": -0.28, "percent_of_the_clean_work": -5.1}}, "agreement": "The methods agree on the sign. In r²SCAN, PBEsol and RPBE it lowers the work of separation of the interface. They span 0.31 eV, or 20% of the largest."}, "with_the_guest_on_the_face_of_the_other_material": {"form": "added, 2.2 Å beyond the outermost plane of the face of Ru", "r²SCAN": {"guest_to_neighbours_A": {"Ru": [2.74, 2.74, 2.74]}, "largest_move_of_the_host_A": 0.02, "guest_Bader_charge_e": 0.02, "change_in_work_function_eV": -0.57, "segregation_energy_eV": -1.42}, "change_in_work_of_separation_eV_per_guest": {"r²SCAN": -1.31, "PBEsol": -1.25, "RPBE": -1.56}, "at_this_coverage": {"r²SCAN": {"J_m2": -0.27, "percent_of_the_clean_work": -5.0}}, "agreement": "The methods agree on the sign. In r²SCAN, PBEsol and RPBE it lowers the work of this parting, which isn't the easiest. They span 0.31 eV, or 20% of the largest."}, "notes_on_the_results": {"doubts": ["The clean Ir parts more easily within itself, so this isn't where the joint would break, and its own atoms may also gain by staying on the other face."]}}, "structure": {"about": "The lowest form at the interface, relaxed in r²SCAN, in Å, from the guest outwards. The interface is normal to z.", "cell": [[8.156, 4.709, 0.0], [-8.156, 4.709, 0.0], [0.0, 0.0, 21.83]], "atoms": "Ag 0.00 0.00 0.00; Ir -1.38 2.39 -0.02; Ir 1.38 -2.39 -0.02; Ir -2.76 0.00 -0.02; Ir -1.38 -2.39 -0.02; Ir 1.38 2.39 -0.02; Ir 2.76 0.00 -0.02; Ir 1.38 0.80 -2.27; Ir -1.38 0.80 -2.27; Ir 0.00 -1.59 -2.27; Ir -1.38 -0.80 2.27; Ir 0.00 1.60 2.27; Ir 1.38 -0.80 2.27; Ir -2.70 1.56 2.22; Ir 0.00 -3.12 2.22; Ir 2.71 1.56 2.22; Ir 0.00 3.13 -2.23; Ir 2.71 -1.56 -2.23; Ir -2.71 -1.56 -2.23; Ru 1.36 0.79 4.41; Ru -1.37 0.79 4.41; Ru 0.00 -1.58 4.41; Ir 4.08 2.35 -0.02; Ir -4.08 2.35 -0.02; Ir 0.00 -4.71 -0.02; Ir -2.72 -3.14 2.23; Ir -4.08 -0.79 2.23; Ir -1.36 3.93 2.23; Ir 2.72 -3.14 2.23; Ir 4.08 -0.79 2.23; Ir 4.08 0.79 -2.24; Ir -4.08 0.79 -2.24; Ir -1.36 -0.78 -4.46; Ir 1.36 -0.78 -4.46; Ir 0.00 1.57 -4.46; Ru 0.00 3.14 4.40; Ru 2.72 -1.57 4.40; Ru -2.72 -1.57 4.40; Ir -5.44 0.00 -0.02; Ir 5.44 0.00 -0.02; Ir -2.72 1.57 -4.46; Ir 0.00 -3.14 -4.46; Ir 2.72 1.57 -4.46; Ru 2.72 3.14 4.40; Ru 4.07 0.78 4.40; Ru -2.72 3.14 4.40; Ru 1.36 -3.92 4.40; Ru -4.08 0.78 4.40; Ir 5.43 -1.57 -2.24; Ir -5.44 -1.57 -2.24; Ir -4.07 -0.78 -4.46; Ir -2.71 -3.14 -4.46; Ir -1.36 3.92 -4.46; Ir 2.72 -3.14 -4.46; Ir 4.08 -0.78 -4.46; Ir 0.00 0.00 -6.67; Ru 0.00 1.57 6.52; Ru 1.36 -0.79 6.52; Ru -1.36 -0.79 6.52; Ir -6.80 -0.78 2.23; Ir 6.80 0.78 -2.24; Ir -6.80 0.78 -2.24; Ir -2.72 0.00 -6.67; Ir -1.36 -2.35 -6.67; Ir 1.36 -2.35 -6.67; Ir -1.36 2.36 -6.67; Ir 2.72 0.00 -6.67; Ir 1.36 2.36 -6.67; Ru 2.72 1.57 6.51; Ru -2.72 1.57 6.51; Ru 0.00 -3.14 6.51; Ru 4.08 -0.79 6.51; Ru -4.08 -0.79 6.51; Ru 6.80 0.78 4.40; Ir -4.07 2.35 -6.66; Ir 0.00 -4.71 -6.66; Ir 4.08 2.35 -6.66; Ir -6.79 -0.79 -4.46; Ir -5.44 0.00 -6.67; Ir 5.44 0.00 -6.67; Ru 5.43 1.57 6.51; Ru -5.44 1.57 6.51; Ru 1.36 0.78 8.63; Ru -1.36 0.78 8.63; Ru 0.00 -1.57 8.63; Ir -1.36 0.78 -8.92; Ir 0.00 -1.57 -8.92; Ir 1.36 0.78 -8.92; Ru 2.72 -1.57 8.63; Ru 0.00 3.14 8.63; Ru -2.72 -1.57 8.63; Ru 6.80 -0.78 6.51; Ru -6.80 -0.78 6.51; Ir -2.72 -1.57 -8.92; Ir 2.72 -1.57 -8.92; Ir 0.00 3.14 -8.92; Ru 2.72 3.14 8.63; Ru 4.08 0.79 8.63; Ru -4.08 0.78 8.63; Ir -4.08 0.78 -8.92; Ir -1.36 -3.92 -8.92; Ir 4.08 0.78 -8.92; Ru 5.44 -1.57 8.63; Ir -5.44 -1.57 -8.92; Ir 5.44 -1.57 -8.92; Ru -1.36 -0.78 10.74; Ru 0.00 1.57 10.74; Ru 1.36 -0.78 10.74; Ru 6.80 0.78 8.63; Ru -6.80 0.78 8.63; Ru -2.72 1.57 10.74; Ru 0.00 -3.14 10.74; Ru 2.72 1.57 10.74; Ir -6.80 0.78 -8.92; Ru -2.72 -3.14 10.74; Ru -4.08 -0.78 10.74; Ru 4.08 -0.78 10.74; Ru -5.44 1.57 10.74; Ru -6.80 -0.78 10.74; Ru 6.80 -0.78 10.74"}, "run_times": ["relaxations with the learned potential PET-MAD, which propose the guest's sites, 3 runs (108 to 120 atoms): 98 to 192 s each on 16 vCPUs (AMD EPYC, Intel Xeon).", "r²SCAN relaxation in our DFT code, 8 runs (108 to 120 atoms): 135 to 880 s each on 8 vCPUs (AMD EPYC, AMD EPYC 9755, Intel Xeon 6975P-C).", "r²SCAN single point, with a search for lower electronic states, in our DFT code, 4 runs (108 to 120 atoms): 302 to 893 s each on 16 vCPUs (AMD EPYC, Intel Xeon).", "r²SCAN single point, with a search for lower electronic states, in our DFT code, 2 runs (108 to 120 atoms): 45 to 90 s each on one H200.", "PBEsol stresses of the perfect crystal, for its lattice, in our DFT code (1 atoms): 5 s on 16 vCPUs (AMD EPYC).", "PBEsol single point, with a search for lower electronic states, in our DFT code, 2 runs (108 atoms): 196 to 211 s each on 8 vCPUs (AMD EPYC, AMD EPYC 9755).", "RPBE stresses of the perfect crystal, for its lattice, in our DFT code (1 atoms): 5 s on 16 vCPUs (AMD EPYC).", "RPBE single point, with a search for lower electronic states, in our DFT code, 2 runs (108 atoms): 175 to 287 s each on 8 vCPUs (AMD EPYC, AMD EPYC 9755).", "PBEsol single point, with a search for lower electronic states, in our DFT code, 2 runs (120 atoms): 417 to 502 s each on 16 vCPUs (Intel Xeon, Intel Xeon 6975P-C).", "RPBE single point, with a search for lower electronic states, in our DFT code, 2 runs (120 atoms): 327 to 469 s each on 16 vCPUs (AMD EPYC, AMD EPYC 9755).", "r²SCAN relaxation in our DFT code (120 atoms): 16 s on one H200.", "r²SCAN relaxation in our DFT code, 5 runs (120 to 121 atoms): 326 to 798 s each on 16 vCPUs (AMD EPYC, AMD EPYC 9755, Intel Xeon).", "r²SCAN relaxation in our DFT code, 2 runs (120 to 121 atoms): 17 to 18 s each on one H100.", "r²SCAN single point, with a search for lower electronic states, in our DFT code, 3 runs (120 to 121 atoms): 98 to 113 s each on one H100.", "PBEsol single point, with a search for lower electronic states, in our DFT code, 4 runs (120 to 121 atoms): 30 to 49 s each on one H100.", "RPBE single point, with a search for lower electronic states, in our DFT code, 4 runs (120 to 121 atoms): 33 to 38 s each on one H100."]}